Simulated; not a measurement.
{"formula": "La2NiRuO6", "space_group": "P2_1/c", "property": "vacancy", "of": {"defect": "La vacancy", "charge": 0}, "method": {"name": "r²SCAN+U (U = 2.4 eV on Ni) supercell, relaxed in a fixed cell", "program": "dft", "known_error": ""}, "notes": ["It is in a ferrimagnetic supercell of 80 atoms that repeats every 11.2 Å.", "In the compound the chemical potential of La is at most its element's, and wherever it is lower, the vacancy costs less by as much.", "Only the neutral defect was calculated, though in a crystal with a gap a charged one may cost less.", "The remaining notes are on the crystal's structure and ground state.", "r²SCAN+U can choose the wrong magnetic order, or give one to a crystal that really has none."], "caution": "The crystal's structure or ground state is in some doubt; see the notes after the results.", "values": {"formation_energy_with_its_atom_put_in_its_element_eV": 8.21, "element_as": "double hcp La (space group P6_3/mmc)", "change_of_net_moment_muB": 3.0}, "structure": {"cell": {"a": 5.594, "b": 5.587, "c": 9.653, "beta": 125.23}, "sites": [["La", "4e", 0.2595, 0.0514, 0.7511], ["Ni", "2a", 0, 0, 0], ["Ru", "2d", 0.5, 0, 0.5], ["O", "4e", 0.1688, 0.0083, 0.2534], ["O", "4e", 0.2498, 0.6993, 0.0412], ["O", "4e", 0.3441, 0.2113, 0.0482]], "relaxed_in": "r²SCAN+U (U = 2.4 eV on Ni)", "starting_structure": "a measured one from the Crystallography Open Database"}, "ground_state": {"method": "r²SCAN+U", "program": "dft", "energy_above_hull_meV_per_atom": 0, "magnetic_order": "ferrimagnetic"}, "notes_on_the_results": {"notes": ["Relaxing moves the nearest atoms: 8 O by 0.10 to 0.20 Å outwards.", "The crystal's gap in r²SCAN+U is 0.26 eV, and the vacancy leaves 2.0 empty states in it, about 0.2 eV above the valence band.", "If La's charge in the crystal is +3, as was assumed, its vacancy leaves three holes. A U can hold them on single atoms, so relaxations were started with them on chosen atoms, and with none chosen. In the lowest, no single atom with a U takes up much of them. Every start ended in that state. No start put a lone hole on a single anion. Other placements may be lower.", "A learned potential (PET-OMat) gave DFT its first guess, and found no other low minimum by pushing the atoms around this vacancy. Four further starting structures for DFT had a new bond between two of the vacancy's anions, or one anion moved into the empty site. Those gave no clearly lower form. Also relaxed: the same site from a starting structure with bonded anions, 4.08 eV higher (its largest move is O's 1.03 Å and its shortest new contact is O–O at 1.46 Å); the same site from a starting structure with bonded anions, 4.17 eV higher (its largest move is O's 1.11 Å and its shortest new contact is O–O at 1.47 Å).", "The remaining notes are on the crystal's structure and ground state.", "Against the structure on which the magnetic orders were first compared, the lowest one's relaxation shifts atoms by up to 0.05 Å.", "The crystal has moments on Ru, which has no U, and in our tests on such compounds so narrow a gap in r²SCAN+U was typically a seventh of HSE06's.", "The ground state leaves out spin–orbit coupling, which is strong on Ru, and can change or remove the moments, and with them the order and any gap."]}, "run_times": {"this_property": ["The learned potential PET-OMat, relaxations of a supercell with a vacancy (79 atoms, 1 defect position): 59 s on 16 vCPUs (AMD EPYC).", "r²SCAN+U relaxation in a fixed cell, 15 runs (2×2×2 k-mesh, spin-polarised): from 2.7 min (79 atoms, 11 steps) to 16 min (79 atoms, 32 steps) on 16 vCPUs, summing to 1.7 h.", "r²SCAN+U single point (20 atoms, 32 k-points, spin-polarised): 27 s on 4 vCPUs (Intel Xeon).", "r²SCAN+U single point, 2 runs (spin-polarised): 23 s (20 atoms, 192 k-points) and 9.7 min (79 atoms, 48 k-points) on 16 vCPUs.", "r²SCAN+U relaxation in a fixed cell, with its SCF unconverged (79 atoms, 2×2×2 k-mesh, spin-polarised): 15 min on 16 vCPUs (Intel Xeon).", "Together these used 35 vCPU-hours.", "Its runs, timed or not, include those on the perfect crystal, but not any shared ones behind its element's energy."]}}